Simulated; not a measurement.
{"material": "Zn(0001) on Y₂SiO₅(−111) (X2 oxyorthosilicate structure)", "family": "metal films on oxides and halides", "design": {"metal": "Zn(0001)", "substrate": "Y2SiO5(-111)"}, "interface": "Zn(0001) on Y₂SiO₅(−111) (X2 oxyorthosilicate structure)", "metal_structure": "hcp", "model": "A clean film on a clean face, at 0 K. It is strained to a common cell with at least six of its atoms to a layer, and never to a smaller one or a multiple of that, even where the two lattices match, so it usually meets the face at many different sites. The work of adhesion is the work to part them, or twice the metal's surface energy if that is less. The contact angle follows from it by the Young–Dupré equation.", "method": "r²SCAN+rVV10 with PAW at 450 eV, in the DFT code. The learned potential PET-MAD searched for the face's reconstruction and the film's placing, and DFT relaxed the lowest that it found, with the ceramic's lower half held and the film's outer layers rigid. There is no dipole correction. The metal's surface energy is for the film's own strain, by r²SCAN+rVV10, with its own PAW datasets and a smooth cutoff centred on 360 eV. The crystal was strained in the plane as the film is, and its planes' spacing was relaxed. A slab of eight such planes, with one cell in the plane and so no room to reconstruct, was relaxed along its normal, and counted from that crystal. Left free, its planes had moved sideways by under 0.5 Å. With no strain that method gives 0.58 J/m², against 0.58 at 450 eV in the DFT code. Each material's crystal, the ceramic's surface energy and an insulator's band edges were calculated once beforehand, and aren't among this design's timed runs. The crystals and edges are from the DFT code, and a surface energy whose method isn't given above is from the DFT code.", "check_against_measurements": {"summary": "The work of adhesion was compared with published wetting, mostly read at second hand (Harding 1970, Ogino 1973, Li 1992, Gladkikh 2015, and others). Nearly all is of liquid drops, whose works were divided by 0.78, the median ratio of the liquids' measured tensions to the calculated surface energies. On 46 pairs, changes were 0.73 J/m² off, against 0.84 for predicting none, but changes of substrate alone were no better than predicting none, and Fe, Co and Ni on silica came out about 1 J/m² too low. So the least change is supported only for a change of metal. A single contact angle, fitted to all pairs, does better, at 0.60. Pairs that reacted in the laboratory were left out, though some are allowed here, such as Ti on MgO. The angle was not scored, and the height and the barrier are unchecked. Three pairs that were found later, on Y₂O₃ and BaTiO₃, were missed by 0.4 to 0.6 J/m², and leave those figures nearly as they are. Only 16 of the listed crystals were compared, so the rest are unchecked, as are films of Sb, Bi and compounds.", "properties": {"work of adhesion": {"bar": "missed, with an error in a change of 0.73 J/m² where at most 0.45 was allowed, and 73% of signs right where 80% were needed", "least_change_taken_as_resolved": "0.8 J/m²"}}, "failed": {"a work of adhesion's change between two substrates": "an error in a change of 0.68 J/m², against a bar of 0.45 and 0.60 for predicting no change"}}, "caution": "Some of these results are doubtful; see the notes after them.", "work_of_adhesion_J_per_m2": 0.77, "work_to_part_J_per_m2": 0.77, "work_to_part_before_sides_relax_J_per_m2": 1.05, "work_to_part_by_PET_MAD_J_per_m2": 0.6, "given_back_as_sides_relax_J_per_m2": {"film": 0.17, "ceramic": 0.1}, "contact_angle_degrees": 82, "metal_surface_energy_J_per_m2": 0.68, "ceramic_surface_energy_mean_of_both_faces_J_per_m2": 1.4, "first_layer_above_highest_ceramic_atom_angstrom": 2.23, "first_layer_to_nearest_ceramic_atom": {"Zn–O": {"least_angstrom": 2.0, "mean_angstrom": 3.19, "film_atoms": 12, "film_atoms_near_the_least": 3, "near_means_within_angstrom": 0.35}, "Zn–Y": {"least_angstrom": 2.93, "mean_angstrom": 3.67, "film_atoms": 12, "film_atoms_near_the_least": 2, "near_means_within_angstrom": 0.35}, "Zn–Si": {"least_angstrom": 3.38, "mean_angstrom": 4.51, "film_atoms": 12, "film_atoms_near_the_least": 3, "near_means_within_angstrom": 0.35}}, "in_the_top_angstrom_of_a_cell_of_the_bare_face": "4 O and 2 Y", "area_angstrom2": 75.7, "film_principal_strains": [0.0526, 0.0105], "angle_as_laid_between_film_shortest_in_plane_bond_and_face_shortest_repeat_degrees": 0.0, "k_mesh": [3, 3, 1], "electron_barrier_with_HSE06_edges_eV": 2.86, "ceramic_HSE06_gap_on_its_mesh_eV": 6.59, "barrier_range_over_the_middle_atoms_eV": 0.65, "barrier_definition": "The bulk's HSE06 conduction edge, lined up on the electrostatic potential at the slab's middle atoms, less the slab's r²SCAN+rVV10 Fermi level. The range is the span of those atoms' line-ups. That span is between single sites of a thin, relaxed slab, and isn't the mean's error. In 173 test designs the innermost atoms alone moved the mean by at most about 0.25 eV.", "bulk_HSE06_and_r2SCAN_edges_seconds_on_16_CPUs": 223, "crystals": ["Y₂SiO₅ is indexed in C2/c, with a = 14.403 Å, b = 6.693 Å, c = 10.373 Å, β = 122.2°, as DFT relaxed it. It started from the Crystallography Open Database's entry 1542007, which PET-MAD relaxed first."], "structure_relaxed_by_PET_MAD": {"cell_angstrom": [[0.085, 7.94, 0.0], [-9.538, 0.0, 0.0], [0.0, 0.0, 30.96]], "elements": ["O", "O", "Y", "O", "O", "Y", "O", "Si", "O", "Y", "Y", "O", "O", "O", "Si", "O", "O", "Si", "O", "O", "O", "Y", "Y", "O", "Si", "O", "Y", "O", "O", "Y", "O", "O", "O", "O", "Y", "O", "O", "Y", "O", "Si", "O", "Y", "Y", "O", "O", "O", "Si", "O", "O", "Si", "O", "O", "O", "Y", "Y", "O", "Si", "O", "Y", "O", "O", "Y", "O", "O", "Zn", "Zn", "Zn", "Zn", "Zn", "Zn", "Zn", "Zn", "Zn", "Zn", "Zn", "Zn", "Zn", "Zn", "Zn", "Zn", "Zn", "Zn", "Zn", "Zn", "Zn", "Zn", "Zn", "Zn", "Zn", "Zn", "Zn", "Zn", "Zn", "Zn", "Zn", "Zn", "Zn", "Zn", "Zn", "Zn", "Zn", "Zn", "Zn", "Zn", "Zn", "Zn", "Zn", "Zn", "Zn", "Zn", "Zn", "Zn"], "positions_angstrom": [[-7.999, 5.93, 5.5], [-3.49, 0.671, 5.676], [-0.515, 5.414, 5.823], [-5.55, 6.91, 6.27], [-6.074, 1.439, 6.547], [-7.879, 0.114, 6.346], [-2.186, 4.026, 6.318], [-4.835, 0.364, 6.511], [-0.557, 7.296, 6.732], [-6.557, 5.156, 7.059], [-1.949, 1.122, 7.151], [-9.173, 1.95, 7.126], [-9.205, 4.611, 7.642], [-4.619, 4.204, 7.642], [-2.986, 4.218, 7.715], [-4.214, 0.438, 8.06], [-7.638, 6.921, 8.176], [-8.74, 3.122, 8.179], [-7.147, 3.366, 8.405], [-2.71, 2.829, 8.592], [-2.463, 5.534, 8.537], [-0.366, 6.321, 9.042], [-5.153, 2.339, 9.008], [-1.608, 0.215, 9.237], [-7.025, 7.272, 9.664], [-9.395, 2.911, 9.652], [-3.55, 7.168, 9.814], [-5.685, 6.387, 9.869], [-6.86, 0.904, 9.85], [-1.734, 2.018, 10.497], [-8.217, 6.623, 10.564], [-3.86, 1.212, 10.728], [-5.677, 3.308, 10.99], [-1.242, 5.787, 11.093], [-7.763, 2.459, 11.163], [-2.683, 3.591, 11.844], [-3.744, 6.069, 11.904], [-5.914, 5.296, 11.873], [-0.092, 1.553, 12.026], [-2.407, 5.152, 12.038], [-7.938, 4.288, 12.447], [-4.35, 2.183, 12.683], [-9.097, 6.127, 12.671], [-6.982, 6.908, 13.231], [-6.851, 1.671, 13.164], [-2.344, 1.108, 13.249], [-0.755, 1.364, 13.493], [-1.772, 5.466, 13.529], [-5.384, 4.093, 13.649], [-6.502, 0.286, 14.004], [-4.877, 0.311, 14.024], [-0.183, 7.85, 14.076], [-0.328, 2.566, 14.515], [-7.646, 3.427, 14.499], [-2.888, 7.236, 14.519], [-8.902, 5.17, 14.958], [-4.659, 4.134, 15.126], [-7.172, 0.452, 15.495], [-1.578, 4.29, 15.438], [-3.449, 3.052, 15.006], [-3.915, 5.523, 15.453], [-8.896, 7.047, 15.948], [-5.981, 3.756, 16.023], [-1.503, 6.548, 16.139], [-8.73, 7.624, 18.819], [-11.144, 8.967, 18.503], [-4.162, 7.609, 18.462], [-6.453, 8.757, 17.555], [-8.716, 10.205, 18.344], [-11.093, 11.576, 18.579], [-4.038, 10.184, 18.447], [-6.326, 11.505, 17.968], [-8.678, 12.851, 18.53], [-11.302, 6.314, 18.096], [-3.938, 12.874, 18.495], [-6.428, 6.24, 18.539], [-7.095, 7.59, 20.859], [-9.51, 8.923, 20.88], [-11.93, 7.549, 20.654], [-4.763, 8.906, 20.838], [-7.096, 10.204, 20.703], [-9.468, 11.532, 20.775], [-11.912, 10.226, 20.812], [-4.782, 11.524, 20.717], [-7.094, 12.837, 20.8], [-9.589, 6.221, 20.851], [-11.884, 12.873, 20.822], [-4.792, 6.25, 20.8], [-8.773, 7.578, 23.09], [-11.144, 8.901, 23.09], [-4.005, 7.578, 23.09], [-6.375, 8.901, 23.09], [-8.745, 10.225, 23.09], [-11.115, 11.548, 23.09], [-3.976, 10.225, 23.09], [-6.346, 11.548, 23.09], [-8.717, 12.871, 23.09], [-11.172, 6.254, 23.09], [-3.948, 12.871, 23.09], [-6.403, 6.254, 23.09], [-7.184, 7.578, 25.46], [-9.554, 8.901, 25.46], [-11.952, 7.578, 25.46], [-4.785, 8.901, 25.46], [-7.156, 10.225, 25.46], [-9.526, 11.548, 25.46], [-11.924, 10.225, 25.46], [-4.757, 11.548, 25.46], [-7.127, 12.871, 25.46], [-9.582, 6.254, 25.46], [-11.896, 12.871, 25.46], [-4.814, 6.254, 25.46]]}, "structure_relaxed_by_DFT": {"cell_angstrom": [[0.085, 7.94, 0.0], [-9.538, 0.0, 0.0], [0.0, 0.0, 30.96]], "elements": ["O", "O", "Y", "O", "O", "Y", "O", "Si", "O", "Y", "Y", "O", "O", "O", "Si", "O", "O", "Si", "O", "O", "O", "Y", "Y", "O", "Si", "O", "Y", "O", "O", "Y", "O", "O", "O", "O", "Y", "O", "O", "Y", "O", "Si", "O", "Y", "Y", "O", "O", "O", "Si", "O", "O", "Si", "O", "O", "O", "Y", "Y", "O", "Si", "O", "Y", "O", "O", "Y", "O", "O", "Zn", "Zn", "Zn", "Zn", "Zn", "Zn", "Zn", "Zn", "Zn", "Zn", "Zn", "Zn", "Zn", "Zn", "Zn", "Zn", "Zn", "Zn", "Zn", "Zn", "Zn", "Zn", "Zn", "Zn", "Zn", "Zn", "Zn", "Zn", "Zn", "Zn", "Zn", "Zn", "Zn", "Zn", "Zn", "Zn", "Zn", "Zn", "Zn", "Zn", "Zn", "Zn", "Zn", "Zn", "Zn", "Zn", "Zn", "Zn"], "positions_angstrom": [[-7.999, 5.93, 5.5], [-3.49, 0.671, 5.676], [-0.515, 5.414, 5.823], [-5.55, 6.91, 6.27], [-6.074, 1.439, 6.547], [-7.879, 0.114, 6.346], [-2.186, 4.026, 6.318], [-4.835, 0.364, 6.511], [-0.557, 7.296, 6.732], [-6.557, 5.156, 7.059], [-1.949, 1.122, 7.151], [-9.173, 1.95, 7.126], [-9.205, 4.611, 7.642], [-4.619, 4.204, 7.642], [-2.986, 4.218, 7.715], [-4.214, 0.438, 8.06], [-7.638, 6.921, 8.176], [-8.74, 3.122, 8.179], [-7.147, 3.366, 8.405], [-2.71, 2.829, 8.592], [-2.463, 5.534, 8.537], [-0.366, 6.321, 9.042], [-5.153, 2.339, 9.008], [-1.608, 0.215, 9.237], [-7.025, 7.272, 9.664], [-9.395, 2.911, 9.652], [-3.55, 7.168, 9.814], [-5.685, 6.387, 9.869], [-6.86, 0.904, 9.85], [-1.734, 2.018, 10.497], [-8.217, 6.623, 10.564], [-3.86, 1.212, 10.728], [-5.671, 3.31, 10.967], [-1.231, 5.769, 11.072], [-7.756, 2.46, 11.168], [-2.676, 3.585, 11.84], [-3.75, 6.049, 11.854], [-5.917, 5.289, 11.87], [-0.089, 1.527, 12.006], [-2.406, 5.152, 12.023], [-7.932, 4.28, 12.43], [-4.346, 2.177, 12.691], [-9.095, 6.114, 12.67], [-6.984, 6.898, 13.235], [-6.827, 1.658, 13.127], [-2.344, 1.095, 13.234], [-0.752, 1.343, 13.476], [-1.778, 5.487, 13.508], [-5.39, 4.081, 13.628], [-6.497, 0.284, 13.996], [-4.87, 0.297, 14.015], [-0.187, 7.837, 14.078], [-0.33, 2.557, 14.48], [-7.644, 3.39, 14.492], [-2.875, 7.247, 14.56], [-8.888, 5.142, 14.908], [-4.671, 4.133, 15.109], [-7.186, 0.492, 15.469], [-1.59, 4.277, 15.393], [-3.461, 3.05, 14.972], [-3.923, 5.524, 15.426], [-8.848, 7.005, 15.92], [-5.999, 3.756, 15.993], [-1.466, 6.489, 16.129], [-8.727, 7.627, 18.776], [-11.117, 8.96, 18.503], [-4.103, 7.612, 18.442], [-6.455, 8.794, 17.63], [-8.661, 10.229, 18.391], [-11.087, 11.572, 18.563], [-4.013, 10.198, 18.402], [-6.314, 11.546, 17.967], [-8.669, 12.868, 18.53], [-11.256, 6.308, 18.102], [-3.927, 12.875, 18.478], [-6.413, 6.264, 18.495], [-7.114, 7.594, 20.8], [-9.538, 8.941, 20.82], [-11.958, 7.562, 20.649], [-4.791, 8.91, 20.751], [-7.102, 10.218, 20.664], [-9.47, 11.544, 20.756], [-11.944, 10.229, 20.757], [-4.784, 11.526, 20.677], [-7.092, 12.857, 20.754], [-9.61, 6.234, 20.78], [-11.9, 12.879, 20.766], [-4.806, 6.257, 20.75], [-8.759, 7.578, 23.033], [-11.13, 8.901, 23.033], [-3.991, 7.578, 23.033], [-6.361, 8.901, 23.033], [-8.731, 10.225, 23.033], [-11.101, 11.548, 23.033], [-3.962, 10.225, 23.033], [-6.333, 11.548, 23.033], [-8.703, 12.871, 23.033], [-11.158, 6.254, 23.033], [-3.934, 12.871, 23.033], [-6.389, 6.254, 23.033], [-7.17, 7.578, 25.403], [-9.54, 8.901, 25.403], [-11.939, 7.578, 25.403], [-4.771, 8.901, 25.403], [-7.142, 10.225, 25.403], [-9.512, 11.548, 25.403], [-11.91, 10.225, 25.403], [-4.743, 11.548, 25.403], [-7.113, 12.871, 25.403], [-9.568, 6.254, 25.403], [-11.882, 12.871, 25.403], [-4.8, 6.254, 25.403]]}, "notes_on_the_results": {"warnings": ["To fit the cell, the film's area is enlarged by over 5%. The metal's surface energy is that strained film's. The comparison with measurements used unstrained ones, so it doesn't test this one.", "The work to part, the contact angle and any cap on the work of adhesion are the strained film's too. A thick film or a drop would shed the strain, and its values would need a less strained cell."]}, "run_times": ["search of a film's placings with PET-MAD (112 atoms): 84 s on 16 vCPUs (Intel Xeon).", "r²SCAN+rVV10 relaxation of a slab, 5 runs (48 to 112 atoms): 30 to 457 s each on 16 vCPUs (AMD EPYC, Intel Xeon).", "r²SCAN+rVV10 levels of a slab (112 atoms): 58 s on 16 vCPUs (AMD EPYC).", "r²SCAN+rVV10 relaxation of a metal's crystal and slab, 4 runs (2 to 8 atoms): 11 to 96 s each on 16 vCPUs (AMD EPYC, Intel Xeon)."]}